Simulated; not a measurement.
{"property": "migration barrier of a dopant or an impurity", "host": "HfZrO4", "host_structure": "ordered ferroelectric", "guest": "Ta", "defect": "interstitial Ta", "charge": 5, "unpaired_electrons": 0, "choice_of_charge": "A rough first look in r²SCAN tried the charges +5, +4, +3 and +2. This one was taken as the lowest of those over part of the gap. It needn't be the stable one at a given Fermi level.", "definition": "The highest point of the lowest path that was found on which the guest can travel without end in at least one direction, counted from the defect's lowest form (a form is a relaxed local minimum), at a fixed charge and spin. As for diffusion in equilibrium, the path needn't pass through that form, though a guest that starts there has to get out of it first. The guest may take a host atom's site while that atom stays beside it (within 3.3 Å for the lowest form, unless the path has a lower one, and about 4.7 Å on the way, or 0.3 Å more in the larger cell). It leaves out the energy to form the defect, and any trapping at others.", "method": "Plane-wave PAW DFT in our DFT code, on the host's r²SCAN lattice, with the supercell fixed and all atoms free. Forms were relaxed from many starts and joined by climbing-image elastic bands, in r²SCAN at 420 eV, in 96 sites with one mean-value k-point. The search then went on from its low forms and hops in 240 sites with the Γ point. In all it took 265 relaxations and 172 bands in r²SCAN. r²SCAN's barrier is from single points on the deciding structures, at 520 eV with one mean-value k-point. HSE06's adds to each of those the change from r²SCAN to HSE06 in the 96-site cell, where both relaxed the forms and the bands. HSE06 had no search of its own. The barrier has no spin polarisation. Single points at 420 eV, with the searches' k-points, then tested the lowest form and the highest saddle against r²SCAN's triplet and, if that lay under 2.5 eV above, against a start with opposite spins. Warnings about magnetism can come from those. A charged cell has a uniform background, and no correction, which would nearly cancel in a barrier. There is no zero-point, thermal, spin–orbit or added dispersion term.", "known_errors": "Against measured barriers of interstitials, r²SCAN missed 13 in covalent semiconductors, mostly silicon, by 0.11 eV on average (at worst 0.75 too low); 5 of H, Li and He in TiO₂, SnO₂ and In₂O₃ by 0.42 eV on average (at worst 1.15 too low); and 10 loosely measured ones, most in nitrides, by 0.43 eV on average (at worst 1.15 too low). HSE06 did about as well. None was of a halogen or in HfO₂, ZrO₂ or Al₂O₃, and a measured barrier can include trapping or be along a harder direction. The search can miss a lower form or path. A second one, with other random starts and twice the effort, moved 3 of 97 barriers by over 0.1 eV. VASP, on the same structures, came within 0.02 eV of 18 r²SCAN barriers of closed-shell defects in hosts with a gap, on average, and 0.11 at worst.", "doubts": ["Some of these results are doubtful; see the notes after them."], "migration_barrier_eV": {"r2SCAN": 2.46, "HSE06": 2.62}, "r2SCAN_barrier_is_for_travel": "along [1 0 -1]", "directions": {"about": "These are r²SCAN's as relaxed, and those by extent count from form A. Directions and planes are in the conventional cell, and stand for their equivalents, which together may span more dimensions than one path does. All but the lowest had a lighter search, and so are upper bounds.", "r2SCAN_barriers_by_extent_of_travel_eV": {"along [1 0 -1]": 2.46, "within the (0 1 0) plane": 2.6, "in all three dimensions": 3.11}}, "path": {"about": "Structures and energies here are r²SCAN's as relaxed, before the final single points, and energies count from form A. A letter stands for all of a form's copies by symmetry, and a hop may be taken either way. Up to five of the lowest forms are listed, with those on the path. Other atoms than those named may lie well off their sites.", "forms": {"A": {"r2SCAN_energy_eV": 0.0, "is": "Ta between the sites. Nearest to the guest are 6 O at 1.93 to 1.99 Å."}, "B": {"r2SCAN_energy_eV": 0.02, "is": "Ta 0.7 Å from a site of Hf, with a displaced Hf atom 2.9 Å from it. Nearest to the guest are 6 O at 1.88 to 2.11 Å."}, "C": {"r2SCAN_energy_eV": 0.18, "is": "Ta between the sites. Nearest to the guest are 6 O at 1.93 to 1.98 Å."}, "D": {"r2SCAN_energy_eV": 0.31, "is": "Ta 0.4 Å from a site of Hf, with a displaced Hf atom 2.9 Å from it. Nearest to the guest are 5 O at 1.85 to 2.12 Å."}, "E": {"r2SCAN_energy_eV": 0.36, "is": "Ta 0.6 Å from a site of Zr, with a displaced Zr atom 2.9 Å from it. Nearest to the guest are 6 O at 1.89 to 2.10 Å."}, "F": {"r2SCAN_energy_eV": 0.54, "is": "Ta 0.5 Å from a site of Hf, with a displaced Hf atom 3.0 Å from it. Nearest to the guest are 6 O at 1.86 to 2.15 Å."}, "G": {"r2SCAN_energy_eV": 0.84, "is": "Ta between the sites. Nearest to the guest are 6 O at 1.90 to 2.11 Å."}, "H": {"r2SCAN_energy_eV": 2.28, "is": "Ta between the sites. Nearest to the guest are 6 O at 1.89 to 2.14 Å."}}, "hops": [{"hop": 1, "between": ["C", "A"], "largest_moves": "Ta by 2.9 Å", "r2SCAN_energies_along_it_eV": [0.18, 0.66, 1.63, 2.32, 2.23, 1.75, 1.7, 1.22, 1.06, 0.27, 0.0]}, {"hop": 2, "between": ["C", "H"], "largest_moves": "O by 1.1 Å, O by 1.0 Å and Ta by 0.9 Å", "r2SCAN_energies_along_it_eV": [0.18, 0.31, 0.47, 0.52, 0.81, 1.4, 2.0, 2.28, 2.28]}, {"hop": 3, "between": ["H", "F"], "largest_moves": "Hf by 1.7 Å and Ta by 1.7 Å", "r2SCAN_energies_along_it_eV": [2.28, 2.46, 2.18, 2.03, 1.19, 0.77, 0.54], "is_the_highest": true}, {"hop": 4, "between": ["F", "B"], "largest_moves": "Hf by 2.9 Å and Ta by 0.5 Å", "r2SCAN_energies_along_it_eV": [0.54, 0.67, 0.92, 1.46, 2.12, 2.37, 2.33, 1.94, 1.23, 0.32, 0.02]}, {"hop": 5, "between": ["G", "B"], "largest_moves": "Ta by 1.0 Å, Hf by 1.0 Å and O by 0.9 Å", "r2SCAN_energies_along_it_eV": [0.84, 0.95, 1.1, 1.04, 1.01, 0.81, 0.65, 0.63, 0.19, 0.02]}, {"hop": 6, "between": ["A", "G"], "largest_moves": "Ta by 1.5 Å and Hf by 1.2 Å", "r2SCAN_energies_along_it_eV": [0.0, 0.09, 0.35, 0.52, 0.76, 0.93, 0.84]}], "a_sequence_of_hops_that_repeats": [1, 2, 3, 4, 5, 6], "at_the_highest_saddle": "Nearest to the guest are 6 O at 1.88 to 2.15 Å."}, "r2SCAN_as_relaxed_by_sites_in_the_supercell_eV": {"96": 3.4, "240": 2.46, "96, for the larger cell's form and saddle": 3.11}, "structures": {"about": "The cells are the host's r²SCAN ones. The atoms are those within 4.5 Å of the guest, in Å from it, as r²SCAN relaxed them. The saddle needn't lie beside the lowest form.", "space_group": "Pc (7)", "conventional_cell_ang": [[5.079, 0.0, 0.0], [0.0, 5.051, 0.0], [-0.016, 0.0, 5.266]], "supercell_ang": [[10.173, -10.103, -5.266], [-10.173, -10.103, 5.266], [-5.046, -10.103, -10.531]], "lowest_form": ["Ta 0.00 0.00 0.00", "O 0.94 -1.18 1.19", "O -1.44 -1.26 0.24", "O -0.93 1.00 -1.38", "O -0.81 1.21 1.31", "O 0.92 -1.09 -1.37", "O 1.42 1.40 0.03", "Hf 0.01 -0.09 2.84", "Hf -0.16 2.86 -0.60", "Hf -0.02 -2.88 -0.58", "O -1.46 -1.37 -2.26", "Zr 2.90 0.13 -0.84", "Zr -2.92 -0.19 -0.95", "O 1.76 0.90 -2.57", "Hf -0.11 -0.13 -3.24", "O 1.76 0.94 2.81", "O -3.39 1.52 0.04", "O 3.59 -1.22 0.54", "O -1.39 -1.53 3.22", "O -0.87 -3.55 1.17", "O 1.73 -3.50 0.14", "Zr 2.40 2.62 1.86", "Zr 2.46 -2.57 1.96", "Zr -2.68 -2.54 1.78", "O 1.10 3.88 0.74", "O -1.43 3.86 0.60", "Zr -2.75 2.51 1.86", "O 1.23 -1.44 3.72", "O -3.96 -1.14 0.74", "O 1.16 3.60 -1.88", "O 3.96 1.37 0.96", "O -1.04 1.00 4.06", "O -0.88 1.54 -4.00", "O -1.40 3.57 -2.11", "O 3.61 -1.39 -2.11", "O -3.44 0.82 2.69", "O -3.48 0.84 -2.64"], "highest_saddle": ["Ta 0.00 0.00 0.00", "O -0.52 1.38 1.15", "O -0.62 0.82 -1.58", "O 0.89 -1.06 1.31", "O 1.72 0.87 -0.65", "O -1.57 -1.30 -0.19", "O 0.53 -1.50 -1.46", "Zr 0.98 0.21 -2.77", "Hf -2.94 -0.05 0.53", "Zr 1.05 -2.83 0.19", "O 2.10 1.42 1.83", "Zr 1.24 2.84 0.52", "O -3.00 1.24 -1.06", "O 2.99 -1.68 -0.27", "O -2.43 -0.83 2.34", "Hf 3.44 0.09 0.58", "Zr 1.31 -0.15 3.24", "Hf -1.58 -2.51 -2.15", "Hf -1.62 2.57 -2.09", "O 0.23 3.40 -1.45", "O -3.07 1.59 1.67", "O -2.32 -0.84 -2.99", "O -0.36 -3.51 1.77", "O -0.37 -3.93 -0.93", "O 0.07 -1.60 3.73", "O 3.17 -0.80 2.43", "O -0.35 1.67 -3.75", "O 2.84 -0.79 -3.00", "O 0.16 -0.84 -4.25", "O -2.43 3.59 -0.40", "Hf -1.67 2.52 3.16", "Hf -1.69 -2.54 3.17", "O 0.07 4.30 1.09", "O -0.34 1.11 4.30"]}, "notes_on_the_results": {"doubts": ["The r²SCAN search in the smaller supercell gave a path whose top lies 0.3 eV above this path's highest saddle in that same cell. The larger one's search is lighter, so a still lower path is likelier than usual.", "r²SCAN's barrier changed by -0.65 eV from the smaller supercell to the larger, so it may not be converged in the cell's size."]}, "warnings_in_any_run_including_those_set_aside": {"cutoff_below_recommended": "The cutoff of 420 eV is below the recommended 500 eV.", "changed_orbitals": "An atom's p, d or f electrons moved to other orbitals or atoms between two SCF runs.", "changed_spin": "The magnetic moment of an atom or the cell changed by 0.1 Bohr magnetons between two SCF runs.", "neb_electronic_states": "The barrier may be based on energies from two different electronic states.", "neb_end_point": "The first end point has a residual force of 0.588 eV/Å, so the barrier from this end point is underestimated.", "barrier_in_doubt": "The path is highest at an end point, so it has no barrier, to the accuracy of force_tolerance."}, "run_times": ["a first look at one charge, with several r²SCAN relaxations side by side, in our DFT code (97 atoms): 726 s on 16 vCPUs (AMD EPYC).", "a stretch of the search, which is many r²SCAN relaxations and elastic bands, in our DFT code, 9 runs (97 to 241 atoms): 555 to 6,668 s each on 16 vCPUs (AMD EPYC).", "r²SCAN single point, in our DFT code, 2 runs (97 atoms): 27 to 31 s each on 16 vCPUs (AMD EPYC).", "r²SCAN single point, at the higher cutoff and on the finer mesh, in our DFT code, 8 runs (241 atoms): 74 to 101 s each on 16 vCPUs (AMD EPYC).", "relaxations in r²SCAN and then in HSE06, in our DFT code, 3 runs (97 atoms): 126 to 171 s each on 16 vCPUs (AMD EPYC).", "elastic bands in r²SCAN and then in HSE06, with their ends' relaxations, in our DFT code, 5 runs (97 atoms): 1,021 to 1,417 s each on 16 vCPUs (AMD EPYC).", "HSE06 single point, in our DFT code (97 atoms): 81 s on 16 vCPUs (AMD EPYC).", "r²SCAN single points that test a closed shell against spin-polarised states, in our DFT code, 3 runs (97 to 241 atoms): 77 to 227 s each on 16 vCPUs (AMD EPYC)."]}